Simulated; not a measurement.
{"formula": "YNi2Si3", "space_group": "I4/mmm", "property": "optical response and colour of a metal", "method": {"name": "r²SCAN", "program": "dft", "known_error": "In our tests on 21 metals, its reflectance near 633 nm missed the measured one by 4 percentage points in the median, but by 19 to 28 in copper, TiN and AuAl₂, and in an earlier test by 38 in VN."}, "notes": ["The spectrum is that of independent particles, without local fields or spin–orbit coupling. The free electrons' damping isn't calculated, but taken as 0.1 eV. The transitions between bands are smeared by 0.1 eV, and their lifetimes, which would smooth peaks and dips, are left out.", "A reflectance is a flat surface's at normal incidence, and the colour is that of its mirror reflection in daylight. They and ε are means over polarisations. The film is free-standing and has that mean ε, and the sunlight is AM1.5G. The sphere is far smaller than the wavelength, and a value for a range is a mean over photon energy. The dip is the lowest clear local minimum from 390 to 750 nm, and its place is only rough.", "The lowest plasmon is taken as the first energy at which ε₁ rises through zero with an ε₂ under 2, or under 5 if that zero is sharp. The strongest peak of energy loss can lie far higher. Over 8 eV ε₁ often grazes zero, so the plasmon can be many eV wide, and another zero could have counted. Its energy hasn't been tested against measurement."], "values": {"unscreened_plasma_energy_of_free_electrons_eV": 4.29, "least_unscreened_plasma_energy_over_polarisations_eV": 3.21, "polarisation_of_plasmon_and_onset": "across c", "lowest_plasmon_eV": 17.72, "interband_onset_eV": null, "reflectance_percent": {"450 nm": 43, "550 nm": 40, "633 nm": 49, "650 nm": 50}, "permittivity_at_633_nm": {"ε1": -2.1, "ε2": 13}, "dip_in_reflectance": {"wavelength_nm": 510, "reflectance_percent": 38}, "interband_ε2": {"0.5 eV": 63, "0.75 eV": 36, "1 eV": 22, "1.25 eV": 20, "1.5 eV": 16, "2 eV": 12, "3 eV": 13, "5 eV": 8.7}, "plasmonic_quality_−ε1/ε2_at_633_nm": 0.16, "colour_CIELAB": {"L*": 70, "a*": 8, "b*": -2, "C*": 8}, "sunlight_absorbed_by_an_opaque_piece_percent": 45, "daylight_through_a_10_nm_film_percent": 38, "width_of_hyperbolic_range_eV": 0.0, "absorption_of_a_small_sphere_in_water_um2_per_um3": {"400 to 700 nm": 15, "700 to 1350 nm": 7.6}, "mean_interband_ε2_from_800_to_2500_nm": 29}, "structure": {"cell": {"a": 3.898, "c": 23.714}, "sites": [["Y", "4e", 0, 0, 0.1501], ["Ni", "4d", 0, 0.5, 0.25], ["Ni", "4e", 0, 0, 0.402], ["Si", "4e", 0, 0, 0.3032], ["Si", "8g", 0, 0.5, 0.0499]], "relaxed_in": "r²SCAN", "starting_structure": "a calculated one from the Alexandria database"}, "ground_state": {"method": "r²SCAN", "program": "dft", "energy_above_hull_meV_per_atom": 42, "magnetic_order": "none"}, "notes_on_the_results": {"notes": ["The free electrons' plasma energy is 4.29 eV (4.7 across c and 3.2 along c). The plasmon is given for light polarised across c, where the crystal conducts best. That polarisation's ε₁ first rises through zero at 1.49 eV, but with an ε₂ of 18 that is too damped to count as a plasmon. The lowest zero that is sharp, or has little loss, is the plasmon at 17.72 eV.", "Up to 8 eV, the mean ε₂ of the transitions between bands has a local peak of 15 at 3.3 eV. For light polarised across c, the ε₂ of the transitions between bands is already over 1 at 0.3 eV, the lowest energy that is looked at, so no onset is given. A clear window, in which it stays under 1 just above the plasmon, is looked for only where the plasmon lies under 5 eV.", "At 633 nm, by axis, ε is −3.8 + 16i across c and 1.2 + 8.8i along c. Depending on the polarisation, it reflects 55% across c and 37% along c, a contrast of 18 points.", "Between 0.5 and 5 eV, a small sphere of it in water absorbs with its most prominent peak at 2.08 eV, where its cross-section for each volume is 17 μm² per μm³ and ε is 2.9 + 7.5i for the polarisation that absorbs most. By 5 eV that cross-section has risen further, to 57. The sphere's plasmon needs ε₁ near −3.5 and a small ε₂.", "From 3.39 eV to 4.22 eV, ε₁ is negative for one polarisation and positive for another, and that is the widest of several such stretches. But to count as hyperbolic it has to be larger in size than ε₂ in both, and no such range is 0.05 eV wide. Within that stretch it comes nearest at 3.64 eV, where ε is −2.1 + 12i across c and 5.5 + 13i along c."]}, "run_times": {"this_property": ["r²SCAN single point with independent-particle optics (12 atoms, 324 k-points, 162-point k-mesh for the optics, 148 bands, k·p interpolation between the k-points): 1.7 min on 4 vCPUs (AMD EPYC)."]}}